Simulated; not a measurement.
{"formula": "FrRuCl6", "space_group": "R-3m", "property": "band gap", "method": {"name": "HSE06, without phonons or spin–orbit coupling", "program": "dft", "known_error": "In our one test on a magnet of a 4d or 5d metal HSE06's gap was about 2 eV wider than the measured one, and in 44 magnetic insulators of 3d metals it missed by 0.7 eV on average."}, "notes": ["Whether the gap is direct is judged in the zone of the magnetic cell, which is twice as large as the crystal's primitive cell and folds its bands.", "Spin–orbit coupling, which is left out, may change this gap.", "The remaining notes are on the crystal's structure and ground state.", "Nearly all the compounds of Fr from which the hull is built are copies of like elements' compounds, so a missing competing phase is likelier than usual.", "The magnetic orders were compared without spin–orbit coupling, which is strong on Ru, and can change which is lowest.", "r²SCAN+rVV10 can choose the wrong magnetic order, or give one to a crystal that really has none."], "caution": "The crystal's structure or ground state is in some doubt; see the notes after the results.", "structure": {"cell": {"a": 6.75, "c": 18.136}, "sites": [["Fr", "3a", 0, 0, 0], ["Ru", "3b", 0, 0, 0.5], ["Cl", "18h", 0.1613, 0.8387, 0.4272]], "relaxed_in": "r²SCAN+rVV10", "starting_structure": "a guess, made by putting other elements into another crystal's structure, with its cell estimated from like compounds, by learned potentials and a fit to DFT's volumes"}, "values": {"band_gap_eV": 1.5, "gap_type": "indirect", "least_direct_gap_eV": 1.6, "band_gap_with_spin_orbit_eV": null}, "ground_state": {"method": "r²SCAN+rVV10", "program": "dft", "energy_above_hull_meV_per_atom": 8, "band_gap_eV": 0.73, "band_gap_with_spin_orbit_eV": 0.7, "magnetic_order": "antiferromagnetic"}, "notes_on_the_results": {"notes": ["HSE06 with spin–orbit coupling isn't set up here for magnets. The change that the coupling makes in r²SCAN+rVV10 would leave a gap of 1.48 eV, but what it does to this partly filled shell there needn't hold in HSE06.", "The remaining notes are on the crystal's structure and ground state.", "A non-collinear magnetic order, of which none was calculated, is likely to be lower."]}, "run_times": {"this_property": ["HSE06 single point with band energies (16 atoms, 18 k-points, bands at 4 k-points, spin-polarised): 43 s on 32 vCPUs (Intel Xeon)."]}}